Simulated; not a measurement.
{"formula": "ZrPd6In5", "space_group": "Immm", "property": "plasma frequency and Fermi velocity", "method": {"name": "r²SCAN", "program": "The DFT code and BoltzTraP2 26.3.1", "known_error": "In our tests on 28 metals, its plasma frequencies missed the measured ones by 13% in the median and were mostly too high, most of all in the magnets Fe and FeSn, at 1.7 and 2.6 times the measured."}, "notes": ["BoltzTraP2 interpolated the bands from 1173 irreducible k-points. The sums over the Fermi surface are at 300 K, without spin–orbit coupling. The plasma frequency is Drude's, unscreened. All electrons are taken to have one mean free path λ, which isn't calculated. Correlations that make electrons heavier are left out."], "structure": {"cell": {"a": 4.65, "b": 6.598, "c": 13.8}, "sites": [["Zr", "2a", 0, 0, 0], ["Pd", "4h", 0, 0.257, 0.5], ["Pd", "8l", 0, 0.2459, 0.1661], ["In", "2d", 0.5, 0, 0.5], ["In", "4i", 0, 0, 0.3343], ["In", "4j", 0.5, 0, 0.1648]], "relaxed_in": "r²SCAN", "starting_structure": "a calculated one from the Alexandria database"}, "values": {"plasma_frequency_eV": 3.85, "rms_fermi_velocity_1e5_m_per_s": 5.29, "resistivity_times_mean_free_path_1e-16_ohm_m2": 18.9, "lowest_plasma_frequency_eV": 2.69, "highest_plasma_frequency_eV": 4.57, "resistivity_times_mean_free_path_along_best_axis_1e-16_ohm_m2": 14.3, "resistivity_times_mean_free_path_along_worst_axis_1e-16_ohm_m2": 32.7}, "ground_state": {"method": "r²SCAN", "program": "dft", "energy_above_hull_meV_per_atom": 35, "magnetic_order": "none"}, "notes_on_the_results": {"notes": ["The plasma frequency is 4.57 eV along a, 4.05 along b and 2.69 along c, with a root mean square of 3.85. On their own k-mesh, these sums have 0.36 states per eV and atom at the Fermi level.", "The resistivity times λ is 14.3 × 10⁻¹⁶ Ω m² along a, 17.2 along b and 32.7 along c, with a harmonic mean of 18.9."]}, "run_times": {"this_property": ["r²SCAN single point with band energies, 8 runs (12 atoms, 192 k-points): from 11 s (bands at 66 k-points) to 31 s (bands at 586 k-points) on 16 vCPUs (AMD EPYC), summing to 3.1 min.", "BoltzTraP2, band interpolation and Boltzmann transport, 4 runs (12 atoms, 7 bands): from 4 s (66 irreducible k-points) to 9 s (1,173 irreducible k-points) on 4 vCPUs (AMD EPYC), summing to 24 s.", "Together these used 51 vCPU-minutes."]}}